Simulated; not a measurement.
{"formula": "TlGaTe2", "space_group": "I4/mcm", "property": "relaxed structure and ground state", "method": {"name": "vdW-DF2", "program": "VASP 6.6.1", "in_general": "The crystal is relaxed with density functional theory in VASP, a plane-wave PAW code, using vdW-DF2, a nonlocal van der Waals functional, with spin. DFT starts from a learned potential's guess (PET-MAD or PET-OMat) where that lies near the starting structure, and from the starting structure too where the guess goes far. A few collinear magnetic orders are tried wherever a moment survives, and the relaxation keeps the starting symmetry unless such an order lowers it. All this is at 0 K, for perfectly ordered crystals, without zero-point energy, spin–orbit coupling or a Hubbard U. VASP gives the energies, forces and stresses, and our own optimiser moves the atoms and the cell, with the stress corrected for the finite cutoff.", "caveats": ["Spin–orbit coupling, which is left out, may narrow or close this gap. In our tests on 202 insulators with thallium, pooled over methods from PBE and r²SCAN to hybrids and G₀W₀, it took 0.15 eV off the gap in the median, and up to 1.0."]}, "values": {"volume_Å3_per_atom": 36.35, "density_g_per_cm3": 6.04, "formation_energy_eV_per_atom": -0.391, "band_gap_eV": 0.58, "least_direct_gap_eV": 0.75, "magnetic_order": "none"}, "structure": {"cell": {"a": 8.974, "c": 7.221}, "sites": [["Tl", "4a", 0, 0, 0.25], ["Ga", "4b", 0, 0.5, 0.25], ["Te", "8h", 0.1657, 0.6657, 0]], "relaxed_in": "vdW-DF2", "starting_structure": "a measured one from the Crystallography Open Database", "before_relaxation": {"space_group": "I4/mcm", "cell": {"a": 8.429, "c": 6.865}, "sites": [["Tl", "4a", 0, 0, 0.25], ["Ga", "4b", 0, 0.5, 0.25], ["Te", "8h", 0.17, 0.67, 0]]}}, "measured": ["Measured at an unlisted temperature: a = 8.429 Å and c = 6.865 Å (Müller et al., Zeitschrift für anorganische und allgemeine Chemie 398, 207, 1973; COD 1527851). The relaxed volume is 19.2% larger. In the measured cell, the relaxed fractional coordinates put every atom within 0.06 Å of its measured place."], "notes_on_the_results": {"notes": ["Relaxed TlGaTe₂: space group I4/mcm, 8 atoms in the primitive cell, 36.35 Å³ per atom, 6.04 g/cm³", "Neighbours: Tl has 2 Tl at 3.61 Å (180° apart). Ga has 4 Te at 2.77 Å [GaTe₄ tetrahedron, angles 99 to 115°]. Te has 2 Ga at 2.77 Å (81° apart). The shortest Ga–Ga distance is 3.61 Å.", "The strongest bonds, judged by their lengths, form chains, and the shortest contact between those is Tl–Te at 3.80 Å.", "Formation energy: −0.391 eV per atom, from hcp Tl (space group P6_3/mmc), α-Ga (space group Cmce) and trigonal Te (space group P3_121).", "Magnetism: no moments survive from a start with parallel spins.", "Band gap (vdW-DF2): 0.58 eV, indirect, from the zone-boundary point k = (1, 0, 0) to a point near k = (0.5, 0.5, 0.24). The least direct gap is 0.75 eV, at a point near k = (0.5, 0.5, 0.27). Spin–orbit coupling, which is left out, may narrow or close this gap. In our tests on 202 insulators with thallium, pooled over methods from PBE and r²SCAN to hybrids and G₀W₀, it took 0.15 eV off the gap in the median, and up to 1.0. Here k is in the reciprocal axes of the conventional cell."]}, "run_times": {"this_calculation": ["VASP, vdW-DF2 single point (8 atoms, 3×3×3 k-mesh, spin-polarised, light settings): 41 s on 16 vCPUs (Intel Xeon).", "The learned potential PET-OMat, finite-difference Hessian to precondition DFT's relaxation, 2 runs (8 atoms): 7 to 10 s each on 4 vCPUs (AMD EPYC).", "VASP, vdW-DF2 relaxation, 2 runs (8 atoms): 1.8 min (3×3×3 k-mesh, 4 steps) and 2.3 min (4×4×4 k-mesh, 3 steps) on 16 vCPUs (AMD EPYC).", "VASP, vdW-DF2 single point with band energies (8 atoms, 4×4×4 k-mesh, bands at 104 k-points): 2.3 min on 16 vCPUs (AMD EPYC).", "Together these used 1.9 vCPU-hours."]}}